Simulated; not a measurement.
{"formula": "LiAg2UCl8", "space_group": "P2/m", "property": "effective masses", "method": {"name": "r²SCAN+rVV10 without spin–orbit coupling or phonons, as the bare bands' conductivity masses, averaged over each edge's carriers at 300 K", "program": "The DFT code and BoltzTraP2 26.3.1"}, "notes": ["A carrier's mass is the harmonic mean over directions.", "The distance to the next band is the least at one k-point, among the states within 0.1 eV of the edge.", "The moments are held in their order, which a real crystal may have lost at 300 K. Another order, even of nearly the same energy, can halve or double a heavy mass.", "In reality an actinide's 5f bands are much changed by spin–orbit coupling and by correlation, which are left out, so the figures for any edge that is made of them are only a rough guide.", "The remaining notes are on the crystal's structure and ground state.", "A partly filled 5f shell has several states in r²SCAN, and a calculation can end in one that is up to 0.1 eV per atom above the lowest, with another gap and another ranking of the magnetic orders. In our tests against measurement, r²SCAN bound uranium's fluorides and chlorides too strongly, by 0.06 to 0.24 eV per atom, and most at its highest valences.", "The ground state's moments on uranium are the spins alone, without the orbital moments that spin–orbit coupling brings. The real moments on uranium, and their order, may be quite different, or they may vanish.", "r²SCAN puts the filled 5f levels of uranium too high and the empty ones too low, so the real gap may be much wider than r²SCAN's, as it was by 1.5 to 2 eV in our tests of three dioxides.", "With spin–orbit coupling a gap in r²SCAN+rVV10 is usually too narrow, so it needn't be nearer the real one than the gap without.", "r²SCAN+rVV10 can choose the wrong magnetic order, or give one to a crystal that really has none."], "caution": "Some of these results are doubtful; see the notes after them.", "structure": {"cell": {"a": 6.005, "b": 7.797, "c": 6.34, "beta": 93.94}, "sites": [["Li", "1a", 0, 0, 0], ["Ag", "2l", 0.5, 0.2225, 0.5], ["U", "1b", 0, 0.5, 0], ["Cl", "2m", 0.2418, 0, 0.3102], ["Cl", "2n", 0.2599, 0.5, 0.3361], ["Cl", "4o", 0.2338, 0.2671, 0.8451]], "relaxed_in": "r²SCAN+rVV10", "starting_structure": "a calculated one from the Alexandria database"}, "values": {"electron_mass_mₑ": 17, "electron_masses_by_direction_mₑ": {"along a": 7.2, "normal to the ab plane": 48, "along b": 48}, "electron_density_of_states_mass_mₑ": 16, "effective_density_of_conduction_states_at_300_K_per_cm3": 1.7e+21, "distance_to_the_next_conduction_band_of_its_spin_eV": 0.0, "hole_mass_mₑ": 8.5, "hole_masses_by_direction_mₑ": {"at 13° from [101]": 5.5, "along b": 7.2, "at 10° from [10−1]": 32}, "hole_density_of_states_mass_mₑ": 8.0, "effective_density_of_valence_states_at_300_K_per_cm3": 5.6e+20, "distance_to_the_next_valence_band_of_its_spin_eV": 0.0}, "ground_state": {"method": "r²SCAN+rVV10", "program": "dft", "energy_above_hull_meV_per_atom": 57, "magnetic_order": "antiferromagnetic"}, "notes_on_the_results": {"notes": ["The gap of these bands, 0.89 eV, is well under HSE06's, 1.81, so their edges may be other states than the real ones, or have other shapes.", "The magnetic cell is twice as large as the crystal's primitive cell. That folds the bands, so the next band can be the same one, brought from another wavevector.", "The remaining notes are on the crystal's structure and ground state.", "The crystal's relaxation began in space group P-1 with 12 atoms in the primitive cell, and ended within 0.03 Å of the higher symmetry of space group P2/m.", "The crystal's strongest bonds, judged by their lengths, formed layers before its relaxation, and now form a three-dimensional network."], "on_the_method": {"known_error": "We have no test on magnets or on bands as narrow as its electrons' and holes', whose masses depend strongly on the functional, and whose real carriers often hop as small polarons."}}, "run_times": {"this_property": ["r²SCAN+rVV10 single point with band energies, 8 runs (24 atoms, 72 k-points, spin-polarised): from 38 s (bands at 149 k-points) to 2.9 min (bands at 160 k-points) on 16 vCPUs, summing to 12 min.", "BoltzTraP2, band interpolation and Boltzmann transport (24 atoms, 26 bands, 580 irreducible k-points): 10 s on 4 vCPUs (Intel Xeon).", "Together these used 3.3 vCPU-hours."]}}